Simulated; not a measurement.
{"formula": "SrMn5As3", "space_group": "Cmcm", "property": "electric field gradients and quadrupole couplings", "method": {"name": "r²SCAN", "program": "dft", "known_error": "In our tests on 74 crystals, none a known magnet or with a U, 83 quadrupole couplings lay typically 10% from the measured ones, but small ones can be far off, and in four salts with nearly degenerate d orbitals Fe's Mössbauer splittings were mostly 1.6 to 3 times too large."}, "notes": ["The gradients are for atoms at rest. Vzz is the tensor's principal value of largest size. A coupling is the size of eQVzz/h, for the isotope's tabulated quadrupole moment Q (Stone, IAEA, INDC(NDS)-0833, 2021). A site's number counts its element's sites in the structure's order.", "The gradients are those of the magnetic state, whose order, uneven filling of the orbitals or slight distortion can give a site a gradient or an asymmetry that the structure's symmetry forbids. Where it makes a site's atoms differ, the largest is given. An NQR line leaves out the hyperfine field of that order, which would split it.", "The remaining notes are on the crystal's structure and ground state.", "r²SCAN can give a metal moments that are too large, or that the real one lacks, and can choose the wrong order.", "r²SCAN's large moments on Mn made several metals' volumes over 5% too large in our tests."], "caution": "Some of these results are doubtful; see the notes after them.", "values": {"sites": {"Sr": {"Vzz_1e21_V_per_m2": -2.19, "asymmetry": 0.8, "isotope": "87Sr", "quadrupole_coupling_size_MHz": 16.1, "highest_NQR_line_MHz": 2.55}, "Mn1": {"Vzz_1e21_V_per_m2": -6.28, "asymmetry": 0.99, "isotope": "55Mn", "quadrupole_coupling_size_MHz": 50.1, "highest_NQR_line_MHz": 13.3}, "Mn2": {"Vzz_1e21_V_per_m2": -5.51, "asymmetry": 0.0, "isotope": "55Mn", "quadrupole_coupling_size_MHz": 44.0, "highest_NQR_line_MHz": 13.2}, "Mn3": {"Vzz_1e21_V_per_m2": -5.41, "asymmetry": 0.45, "isotope": "55Mn", "quadrupole_coupling_size_MHz": 43.2, "highest_NQR_line_MHz": 12.5}, "As1": {"Vzz_1e21_V_per_m2": 3.13, "asymmetry": 0.89, "Vzz_axis": "along b", "isotope": "75As", "quadrupole_coupling_size_MHz": 23.5, "highest_NQR_line_MHz": 13.2}, "As2": {"Vzz_1e21_V_per_m2": -2.85, "asymmetry": 0.21, "Vzz_axis": "towards a neighbouring Mn", "isotope": "75As", "quadrupole_coupling_size_MHz": 21.4, "highest_NQR_line_MHz": 10.8}}}, "structure": {"cell": {"a": 4.049, "b": 13.157, "c": 12.271}, "sites": [["Sr", "4c", 0, 0.1605, 0.25], ["Mn", "4a", 0, 0, 0], ["Mn", "8f", 0, 0.1923, 0.556], ["Mn", "8f", 0, 0.4429, 0.1418], ["As", "4c", 0, 0.8795, 0.25], ["As", "8f", 0, 0.3782, 0.5533]], "relaxed_in": "r²SCAN", "starting_structure": "a guess, made by putting other elements into another crystal's structure, and relaxing or resizing it with learned potentials"}, "ground_state": {"method": "r²SCAN", "program": "dft", "energy_above_hull_meV_per_atom": 97, "magnetic_order": "antiferromagnetic"}, "notes_on_the_results": {"notes": ["By Löwdin's projections, As1's p orbital along the axis of Vzz holds 1.40 electrons, and the two across it 1.42 each on average; As2's p orbital along the axis of Vzz holds 1.42 electrons, and the two across it 1.40 each on average. These counts move charge from anions to cations, so they compare only between sites with like neighbours, and to about 0.03 electron. In our tests an imbalance of under 0.2 electron followed the gradient poorly.", "At Sr, Mn1, Mn2 and Mn3, a coarser mesh of k-points may change the gradient by up to a quarter, or by 0.04 × 10²¹ V/m² where it is small.", "Where the asymmetry is near 1, Vzz's sign and axis say little."]}, "run_times": {"this_property": ["r²SCAN single point with electric field gradients, 2 runs (36 atoms, spin-polarised): 67 s (90 k-points) and 3.1 min (162 k-points) on 16 vCPUs (Intel Xeon).", "r²SCAN single point (36 atoms, 144 k-points, spin-polarised): 3.0 min on 16 vCPUs (Intel Xeon).", "Together these used 1.9 vCPU-hours."]}}